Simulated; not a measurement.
{"formula": "NaAgNpCl6", "space_group": "P-31c", "property": "magnetic ordering temperature, exchange couplings and magnons", "method": {"name": "r²SCAN+U (U = 1 eV on Np) fit to collinear orders' energies, with a classical Monte Carlo", "program": "The DFT code and UppASD 6.0.2", "known_error": "Our tests had too few crystals with such spins to give its error."}, "notes": ["These values belong to the calculated collinear order, which may well not be the real one, and another order would have others.", "The couplings are from the energies of collinear orders, with the relaxed crystal held. 9 runs were made, in cells of up to 36 atoms. The k-meshes have 12 to 32 points.", "The Curie–Weiss temperature is much rougher than an ordering temperature, and can have the wrong sign where couplings compete.", "With the same couplings, quantum spins S would have mean-field and Curie–Weiss temperatures (S + 1)/S times as large as these classical ones.", "With a U the couplings and magnons may still be too strong. Classical spins order too low, which can hide that in the temperature.", "The remaining notes are on the crystal's structure and ground state.", "The ground state's moments on neptunium are the spins alone, without the orbital moments that spin–orbit coupling brings. The real moments on neptunium, and their order, may be quite different, or they may vanish.", "With spin–orbit coupling a gap in r²SCAN+U is usually too narrow, so it needn't be nearer the real one than the gap without.", "r²SCAN+U can choose the wrong magnetic order, or give one to a crystal that really has none."], "caution": "Some of these results are doubtful; see the notes after them.", "values": {"curie_temperature_K": null}, "structure": {"cell": {"a": 6.837, "c": 11.953}, "sites": [["Na", "2c", "1/3", "2/3", 0.25], ["Ag", "2b", 0, 0, 0], ["Np", "2d", "2/3", "1/3", 0.25], ["Cl", "12i", 0.0183, 0.3494, 0.6257]], "relaxed_in": "r²SCAN+U (U = 1 eV on Np)", "starting_structure": "a calculated one from the Alexandria database"}, "ground_state": {"method": "r²SCAN+U", "program": "dft", "energy_above_hull_meV_per_atom": 5, "magnetic_order": "ferromagnetic", "kind_of_order_is_decided_in_this_method": false}, "notes_on_the_results": {"notes": ["The fit is too poor for any of the figures below to be given as a value. Such a misfit comes from couplings of more than two spins, from orbitals that are filled differently in different orders, or from longer couplings than could be fitted.", "They are fitted to E = −Σ J e·e over pairs of unit vectors, so a positive J favours parallel spins. There are 2 couplings, out to 7.2 Å, which take in those of longer bonds. The fit misses the energies by 0.01 meV per spin, where those energies span 0.07 meV per spin. The spins are Np 3.0 μB, by the orders' net moments. Spin–orbit coupling is left out, and the functional describes the f moments of Np badly, so what follows may be far from the truth.", "The chief couplings in meV, each with the first atom's number of such neighbours: Np–Np −0.01 (6 at 6.84 Å), 0.00 (6 at 7.16 Å).", "All of one atom's couplings add up to: Np −0.03 meV.", "Cooled in UppASD, the model ends in a spiral or canted state, 0.03 meV per spin below this order. In that state the Np–Np pairs at 6.84 Å that are parallel in this order have a mean cosine of −0.47, and the Np–Np pairs at 7.16 Å that are parallel in this order have a mean cosine of +0.15.", "In a classical Monte Carlo (UppASD) the cooled state orders at 0.04 K, against 0.13 K in mean field. That state isn't the collinear order that was calculated. In one direction the order has next to no stiffness, so the Monte Carlo's figure depends much on the shape of the sample that was simulated, and isn't given as a value. The Curie–Weiss temperature is −0.13 K for these classical spins.", "The remaining notes are on the crystal's structure and ground state.", "The magnetic order is undecided, since the lowest states are too close to rank with confidence."]}, "run_times": {"this_property": ["r²SCAN+U single point, 2 runs (18 atoms, 32 k-points, spin-polarised): 92 to 93 s each on 4 vCPUs (Intel Xeon).", "r²SCAN+U single point, 7 runs (36 atoms, spin-polarised): from 16 s to 1.7 min (both of those: 12 k-points) on 16 vCPUs, summing to 5.3 min.", "UppASD, classical Heisenberg Monte Carlo temperature scan with the model's ground state (2 spins and 12 couplings per cell, supercells of some thousands of spins): 20 s on 16 vCPUs (Intel Xeon).", "Together these used 1.7 vCPU-hours."]}}